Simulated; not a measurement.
{"film": "amorphous CaMgSi₂O₆", "guest": "Pt", "charge": "0", "method": "Plane-wave PAW DFT in our DFT code, at Γ, in fixed periodic cells with one added atom of the guest. Many starts were proposed by a learned potential, and r²SCAN found every structure here, with a cutoff of 330 eV, coarse grids and a held total spin. Energies are single points at those structures, with a free spin and the program's search for lower electronic states, in r²SCAN, r²SCAN+rVV10 and PBEsol at 570 eV, and in HSE06 and DD-PBE0 at 510 eV. (The cutoffs are smooth, and the program's warnings quote their upper ends, 10% higher.) Another method may prefer another site, spin or path than r²SCAN's. DD-PBE0 is PBE0 with 1/ε∞ of exact exchange, here 0.38. A full shell with a wide gap was tested for a magnetic state only in r²SCAN. There is no spin–orbit coupling, and no thermal or zero-point term. A cell's highest filled and lowest empty Kohn–Sham levels are given where they lie at the guest, shifted for its images, which can put them outside the gap.", "cells": "The film is modelled by 6 periodic cells, with no surface, which were chosen from 8 for a low energy, a wide gap and few dangling bonds. First the learned potential PET-MAD-S 1.6 quenched them from the melt at a median rate of about 70 K/ps, with springs to keep hot anions from pairing. r²SCAN, in an earlier build of our DFT code, then aged each by keeping whichever of over 100 local disturbances lowered it, and r²SCAN+rVV10 relaxed it to zero stress. This record uses 2 of them.", "check_against_measurements": "This film and charge haven't been checked. In the method's main check, which it missed, singly charged ions' barriers in SiO₂ and As₂Se₃ were about a quarter too low. Six looser comparisons were from 56% too low to 31% too high, and four disputed or doubtful measurements were missed by factors of 2 to 9.", "known_errors": "Cells' barriers scatter by a median 21% of their mean. A missed chain leaves a barrier too high, and a missed site too low. Searched twice as hard from another seed, 11 barriers under 2.8 eV moved by a mean of 7% (37% at worst). Higher ones are usually too high: 11 moved by a mean of 12% (39% at worst), mostly downwards. The RPA, at r²SCAN's structures, differed from 113 full shells' barriers by a mean of 4%, and VASP's r²SCAN from 14 barriers by 1%. In cells four times as large, 9 barriers at charge +1 moved by a mean of 1.4%, and 3 other saddles weren't found again. Real films have rarer and deeper traps, and other defects, than a few small cells do.", "film_alone": {"atoms_in_a_cell": {"Ca": 11, "Mg": 11, "O": 66, "Si": 22}, "density_g_per_cm3": 2.88, "r²SCAN_permittivity_at_Γ_as_a_median_of_three_cells": {"static": 7.91, "optical": 2.63}, "gap_at_Γ_eV": {"r²SCAN": 4.8, "r²SCAN+rVV10": 4.7, "PBEsol": 4.13, "HSE06": 5.9, "DD-PBE0": 7.95}}, "definitions": "A cell's barrier is the highest top on the lowest chain of hops found that takes the guest from its lowest site to a site at least 10 Å away, and counts from the lowest site. The search, in r²SCAN, pulled the guest from the low sites in many directions, ran elastic bands between some of them, converged the saddles that mattered, and relaxed to both sides of each. The other methods were run only at the first site and r²SCAN's one or two highest tops, so they can miss their own highest. It's that atom's own barrier, with no field and no other defect. The charge is the whole cell's, and the barrier has no correction for its images. The film's strain energy is that of its atoms as they stand, with the guest taken away, over the untouched film. Its lasting change compares the last site with the first, each emptied and relaxed. Two of the film's atoms count as bonded up to 0.33 Å over their covalent radii's sum, unless both are Si, Ge, B or P and they share two or more N, O or C neighbours. A bond is listed as broken or made only if their distance also changes by over 0.5 Å, and a metal's contacts with metals, Si or Ge aren't listed.", "this_charge's_mean_energy_over_the_stablest_at_mid-gap_eV": {"r²SCAN": 0.0, "HSE06": 0.0}, "mean_barrier_eV": {"r²SCAN": 2.41, "r²SCAN+rVV10": 2.41, "PBEsol": 2.21, "HSE06": 2.43, "DD-PBE0": 2.49}, "methods_spread_percent_of_r²SCAN's": 12, "methods_agree_on_the_cells'_order": true, "rates": {"about": "log₁₀ of the rate a second of such a move, from each method's mean barrier, with an assumed prefactor of 10¹³ a second, no field, and the film and the charge unchanged. An error of 0.2 eV is 1.5 powers of ten at 400 °C.", "100 °C": {"r²SCAN": -19.5, "r²SCAN+rVV10": -19.5, "PBEsol": -16.8, "HSE06": -19.8, "DD-PBE0": -20.6, "r²SCAN's_slowest_and_fastest_cells": [-28.6, -10.4]}, "400 °C": {"r²SCAN": -5.0, "r²SCAN+rVV10": -5.0, "PBEsol": -3.5, "HSE06": -5.2, "DD-PBE0": -5.6, "r²SCAN's_slowest_and_fastest_cells": [-10.1, 0.0]}}, "by_cell": {"cell 1": {"search": "238 pulls and 10 bands met 102 sites and 32 converged saddles, in 6,599 force calls, of which the last 3,860 gained little or nothing.", "barrier_eV": {"r²SCAN": 1.73, "r²SCAN+rVV10": 1.74, "PBEsol": 1.79, "HSE06": 1.8, "DD-PBE0": 1.77}, "r²SCAN": {"lowest_site": {"film's_bonds_changed": "none", "neighbours_Å": "O 2.02, O 2.05, Ca 2.90", "guest's_Bader_charge_e": -0.24, "cell's_moment_μB": 0, "highest_filled_level": {"over_the_film's_valence_edge_eV": 1.84, "share_on_the_guest": 0.75}, "film's_strain_energy_eV": 0.79}, "highest_top": {"distance_from_the_lowest_site_Å": 10.0, "film's_bonds_changed_since_then": {"broken": {"Ca–O": 4, "Mg–O": 2}, "made": {"Ca–O": 3, "Mg–O": 2}}, "neighbours_Å": "O 2.03, O 2.43, Mg 2.52, Ca 2.68", "guest's_Bader_charge_e": -0.22, "cell's_moment_μB": 0, "highest_filled_level": {"over_the_film's_valence_edge_eV": 1.98, "share_on_the_guest": 0.75}, "lowest_empty_level": {"over_the_film's_valence_edge_eV": 4.48, "share_on_the_guest": 0.31}, "film's_strain_energy_eV": 1.5}, "hops": [{"neighbours_at_the_top_Å": "O 2.00, O 2.49, O 2.59, Si 2.65", "neighbours_there_Å": "O 2.01, O 2.06", "guest_moves_Å": 2.3, "film's_largest_move_Å": 0.7, "lesser_sites_passed": 1}, {"neighbours_at_the_top_Å": "O 2.06, O 2.42, O 2.61, Ca 2.74, Si 2.91", "neighbours_there_Å": "O 2.08, O 2.10, Mg 2.80, Mg 3.30", "guest_moves_Å": 1.9, "film's_largest_move_Å": 0.6}, {"neighbours_at_the_top_Å": "O 2.06, O 2.53, O 2.58, Ca 2.73, Mg 2.98", "neighbours_there_Å": "O 2.07, O 2.08, Ca 2.95, Ca 3.10", "guest_moves_Å": 2.7, "film's_largest_move_Å": 0.6, "lesser_sites_passed": 1}, {"neighbours_at_the_top_Å": "O 2.07, O 2.41, O 2.58, Ca 2.91, Ca 2.96, Ca 3.01", "neighbours_there_Å": "O 2.03, O 2.03, Ca 2.83, Ca 3.02, Ca 3.21", "guest_moves_Å": 1.6, "film's_largest_move_Å": 0.5}, {"neighbours_at_the_top_Å": "O 2.05, O 2.32, Si 2.38, O 2.53, Ca 3.58", "neighbours_there_Å": "O 2.04, O 2.06, Mg 2.43, Ca 2.86", "guest_moves_Å": 3.1, "film's_largest_move_Å": 1.2, "lesser_sites_passed": 2}, {"neighbours_at_the_top_Å": "O 2.03, O 2.43, Mg 2.52, Ca 2.68", "neighbours_there_Å": "O 2.02, O 2.17, Mg 2.52, Ca 2.68", "guest_moves_Å": 1.4, "film's_largest_move_Å": 0.9, "lesser_sites_passed": 1}], "film's_bonds_changed_at_the_end": {"broken": {"Ca–O": 4, "Mg–O": 3}, "made": {"Ca–O": 4, "Mg–O": 3}}, "lasting_change_in_the_film_eV": 0.69}}, "cell 2": {"search": "5 paths that a learned potential proposed, 1031 pulls (45 of them drawing together atoms of the film that had lost a bond) and 24 bands met 267 sites and 93 converged saddles, in 25,913 force calls, of which the last 14,571 gained little or nothing.", "barrier_eV": {"r²SCAN": 3.08, "r²SCAN+rVV10": 3.08, "PBEsol": 2.63, "HSE06": 3.06, "DD-PBE0": 3.2}, "r²SCAN": {"lowest_site": {"film's_bonds_changed": {"broken": {"Mg–O": 1, "Si–O": 2}, "made": {"Mg–O": 1}}, "neighbours_Å": "O 1.99, O 2.08, Si 2.20, Mg 2.90", "guest's_Bader_charge_e": -0.3, "cell's_moment_μB": 0, "highest_filled_level": {"over_the_film's_valence_edge_eV": 0.6, "share_on_the_guest": 0.59}, "film's_strain_energy_eV": 3.64}, "highest_top": {"distance_from_the_lowest_site_Å": 7.8, "film's_bonds_changed_since_then": {"broken": {"Mg–O": 1}, "made": {"Ca–O": 1, "Mg–O": 2, "Si–O": 2}}, "neighbours_Å": "O 1.97, Si 2.29, O 2.34, O 2.46, Si 2.57, Mg 2.61, O 2.62", "guest's_Bader_charge_e": -0.42, "cell's_moment_μB": 0, "highest_filled_level": {"over_the_film's_valence_edge_eV": 1.36, "share_on_the_guest": 0.56}, "lowest_empty_level": {"over_the_film's_valence_edge_eV": 4.23, "share_on_the_guest": 0.3}, "film's_strain_energy_eV": 2.8, "atoms_within_3.6_Å_of_the_guest_xyz": "O -1.81 -0.75 -0.24; Si -0.94 -2.00 0.60; O 1.50 1.44 -1.06; O 1.74 0.87 1.50; Si 1.43 2.08 0.51; Mg 2.01 -1.37 0.95; O -0.19 2.51 0.71; Ca -1.44 -0.20 -2.55; Ca -2.41 1.35 1.04; O 0.31 -2.54 1.57; Si 2.73 0.44 -1.67; O 3.30 -0.43 -0.44; O -1.07 -3.15 -0.55; O 1.82 -2.88 -0.81; O -2.20 -2.28 1.66"}, "hops": [{"top_eV": 1.79, "neighbours_at_the_top_Å": "O 1.93, O 2.21, Si 2.26, Si 2.35, O 2.57, O 2.58", "next_site_eV": 0.54, "neighbours_there_Å": "O 1.99, O 2.15, Si 2.24, O 2.59", "guest_moves_Å": 1.0, "film's_largest_move_Å": 1.9, "lesser_sites_passed": 1}, {"neighbours_at_the_top_Å": "O 1.94, O 1.98, Si 2.32, Mg 2.60, Mg 2.86", "next_site_eV": 0.75, "neighbours_there_Å": "O 2.04, O 2.12, Mg 2.51, O 2.61, Mg 2.77", "guest_moves_Å": 2.0, "film's_largest_move_Å": 1.5, "lesser_sites_passed": 4}, {"top_eV": 1.89, "neighbours_at_the_top_Å": "O 2.07, O 2.17, O 2.53, Mg 2.62, Mg 3.08", "next_site_eV": 1.01, "neighbours_there_Å": "O 2.03, O 2.13, O 2.49, Mg 2.51, Mg 2.88", "guest_moves_Å": 0.1, "film's_largest_move_Å": 1.1, "lesser_sites_passed": 2}, {"top_eV": 2.39, "neighbours_at_the_top_Å": "O 2.08, O 2.40, Mg 2.44, O 2.50", "next_site_eV": 1.4, "neighbours_there_Å": "O 2.02, O 2.09, Ca 2.88, Mg 3.30", "guest_moves_Å": 4.1, "film's_largest_move_Å": 0.5, "lesser_sites_passed": 3}, {"top_eV": 2.68, "neighbours_at_the_top_Å": "O 1.98, O 2.39, O 2.45, Mg 2.52, Ca 2.92", "next_site_eV": 1.49, "neighbours_there_Å": "O 1.97, O 2.04, Mg 2.75, Ca 2.90", "guest_moves_Å": 1.7, "film's_largest_move_Å": 1.4, "lesser_sites_passed": 2}, {"top_eV": 3.08, "neighbours_at_the_top_Å": "O 1.97, Si 2.29, O 2.34, O 2.46, Si 2.57, Mg 2.61, O 2.62", "next_site_eV": 2.26, "neighbours_there_Å": "O 2.00, O 2.06, Mg 2.48, Ca 2.78, Ca 2.83", "guest_moves_Å": 6.4, "film's_largest_move_Å": 1.1, "lesser_sites_passed": 10}], "film's_bonds_changed_at_the_end": {"broken": {"Mg–O": 3}, "made": {"Ca–O": 2, "Mg–O": 3, "Si–O": 2}}, "lasting_change_in_the_film_eV": -1.03}}}, "doubts": ["Some of these results are doubtful; see the notes after them."], "notes_on_the_results": {"doubts": ["In cell 1 the guest leaves the film damaged, so a lower way probably exists, which may be a collective one."]}, "run_times": ["further relaxations at one charge, in r²SCAN at the searches' cutoff, in our DFT code, 2 runs (111 atoms): 94 to 124 s each on one H100.", "a stretch of the search for hops, in r²SCAN at the searches' cutoff, in our DFT code, 4 runs (111 atoms): 352 to 1,862 s each on one H100.", "bands that could complete a lower chain, in r²SCAN at the searches' cutoff, in our DFT code, 2 runs (111 atoms): 30 to 74 s each on one H100.", "single points in r²SCAN, with the search for lower states, in our DFT code, 8 runs (110 to 111 atoms): 42 to 663 s each on 8 vCPUs (AMD EPYC 9755).", "single points in r²SCAN, then r²SCAN+rVV10, then PBEsol, with the search for lower states, in our DFT code, 5 runs (111 atoms): 166 to 433 s each on 8 vCPUs (AMD EPYC 9755).", "single points in HSE06, then DD-PBE0, with the search for lower states, in our DFT code, 5 runs (111 atoms): 34 to 88 s each on one H100.", "relaxations of the film with the guest taken out, in r²SCAN at the searches' cutoff, in our DFT code, 2 runs (110 atoms): 231 to 492 s each on 4 vCPUs (AMD EPYC 9755).", "searches for saddles and their ends with a learned potential, and not DFT, 2 runs (111 atoms): 547 to 550 s each on one shared H100.", "saddles from proposed paths, in r²SCAN at the searches' cutoff, in our DFT code (111 atoms): 111 s on one H100."]}